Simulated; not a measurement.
{"series": "SiF4*, on the clean faces of conductors", "what_changes": "the face", "about": "These values are gathered from the members' own records, and the series may have further members that aren't given here. A pair of members is compared in the methods that have both. The methods disagree on it if two put it in opposite orders, each by more than any stated margin, and it's otherwise too close to tell if one is within that margin. Signs are counted likewise. A percentage is null where the mean size is within the margin. Agreement between methods doesn't show that they're right.", "quantities": [{"quantity": "the energy of SiF4(g) → SiF4*, in eV", "methods_and_checks": ["Plane-wave PAW DFT. rev-vdW-DF2 made the structures and vibrations, from starts that learned potentials proposed, and r²SCAN+rVV10, optB88-vdW and RPBE are single points on those structures. optB88-vdW is close kin to rev-vdW-DF2, so their agreement shows little, and RPBE has no dispersion, so it binds large fragments too weakly. A star marks what is adsorbed. Each fragment is alone in its cell on a clean face, where a film that grows is crowded and rough. Energies are electronic, with no zero-point energy unless they say so. Against 9 binding energies of H, O and small molecules on Ru, Rh and Ir, derived from measurements, the mean absolute error was 0.33 eV (29% of the mean size) in rev-vdW-DF2, 0.49 (43%) in r²SCAN+rVV10, 0.33 (29%) in optB88-vdW and 0.29 (25%) in RPBE. In rev-vdW-DF2, all of them were too strong. RPBE's error is mostly that of NH₃ and two alkanes, which it binds too weakly or not at all. In rev-vdW-DF2, 7 differences between them of over 0.2 eV (0.61 on average) were 25% off, and 100% had the right sign. So rev-vdW-DF2 missed our pass mark (0.2 eV and 25%, with differences under 50% off and 85% right in sign). Trends between faces are barely tested. No measured case had a halogen, a precursor or a large ligand, or was on Mo or a compound."], "members": [{"member": "C49-TiSi₂(021)", "rev-vdW-DF2": -0.19, "r²SCAN+rVV10": -0.22, "optB88-vdW": -0.26, "RPBE": 0.06}, {"member": "C54-TiSi₂(111)", "rev-vdW-DF2": -0.19, "r²SCAN+rVV10": -0.23, "optB88-vdW": -0.27, "RPBE": 0.08}, {"member": "C54-TiSi₂(131)", "rev-vdW-DF2": -0.52, "r²SCAN+rVV10": -0.64, "optB88-vdW": -0.6, "RPBE": -0.04}, {"member": "CoSi(100)", "rev-vdW-DF2": -0.23, "r²SCAN+rVV10": -0.33, "optB88-vdW": -0.31, "RPBE": 0.11}, {"member": "CoSi₂(110)", "rev-vdW-DF2": -0.22, "r²SCAN+rVV10": -0.3, "optB88-vdW": -0.29, "RPBE": 0.07}, {"member": "CoSi₂(111)", "rev-vdW-DF2": -0.2, "r²SCAN+rVV10": -0.25, "optB88-vdW": -0.28, "RPBE": 0.08}, {"member": "CsCl-type RuSi(110)", "rev-vdW-DF2": -0.2, "r²SCAN+rVV10": -0.27, "optB88-vdW": -0.28, "RPBE": 0.1}, {"member": "HfSi(210)", "rev-vdW-DF2": -0.37, "r²SCAN+rVV10": -0.5, "optB88-vdW": -0.45, "RPBE": 0.08}, {"member": "Ir(100)", "rev-vdW-DF2": -0.21, "r²SCAN+rVV10": -0.32, "optB88-vdW": -0.29, "RPBE": 0.11}, {"member": "Ir(111)", "rev-vdW-DF2": -0.22, "r²SCAN+rVV10": -0.34, "optB88-vdW": -0.3, "RPBE": 0.12}, {"member": "Ir(211)", "rev-vdW-DF2": -0.24, "r²SCAN+rVV10": -0.38, "optB88-vdW": -0.33, "RPBE": 0.14}, {"member": "IrSi(011)", "rev-vdW-DF2": -0.24, "r²SCAN+rVV10": -0.33, "optB88-vdW": -0.31, "RPBE": 0.1}, {"member": "MnP-type RhSi(011)", "rev-vdW-DF2": -0.23, "r²SCAN+rVV10": -0.3, "optB88-vdW": -0.32, "RPBE": 0.1}, {"member": "Mo(110)", "rev-vdW-DF2": -0.22, "r²SCAN+rVV10": -0.32, "optB88-vdW": -0.29, "RPBE": 0.13}, {"member": "Mo(111)", "rev-vdW-DF2": -0.32, "r²SCAN+rVV10": -0.49, "optB88-vdW": -0.39, "RPBE": 0.11}, {"member": "Mo(321)", "rev-vdW-DF2": -0.28, "r²SCAN+rVV10": -0.43, "optB88-vdW": -0.35, "RPBE": 0.13}, {"member": "Mo₃Si(110)", "rev-vdW-DF2": -0.21, "r²SCAN+rVV10": -0.28, "optB88-vdW": -0.29, "RPBE": 0.1}, {"member": "Mo₅Si₃(110)", "rev-vdW-DF2": -0.22, "r²SCAN+rVV10": -0.28, "optB88-vdW": -0.3, "RPBE": 0.09}, {"member": "NbSi₂(10-12)", "rev-vdW-DF2": -0.22, "r²SCAN+rVV10": -0.26, "optB88-vdW": -0.3, "RPBE": 0.08}, {"member": "NiSi(010)", "rev-vdW-DF2": -0.2, "r²SCAN+rVV10": -0.27, "optB88-vdW": -0.27, "RPBE": 0.1}, {"member": "NiSi(111)", "rev-vdW-DF2": -0.22, "r²SCAN+rVV10": -0.27, "optB88-vdW": -0.3, "RPBE": 0.09}, {"member": "NiSi₂(111)", "rev-vdW-DF2": -0.2, "r²SCAN+rVV10": -0.25, "optB88-vdW": -0.27, "RPBE": 0.08}, {"member": "Pt(111)", "rev-vdW-DF2": -0.22, "r²SCAN+rVV10": -0.34, "optB88-vdW": -0.3, "RPBE": 0.13}, {"member": "PtSi(011)", "rev-vdW-DF2": -0.21, "r²SCAN+rVV10": -0.28, "optB88-vdW": -0.3, "RPBE": 0.1}, {"member": "Ru(0001)", "rev-vdW-DF2": -0.21, "r²SCAN+rVV10": -0.33, "optB88-vdW": -0.3, "RPBE": 0.13}, {"member": "TaSi₂(10-12)", "rev-vdW-DF2": -0.22, "r²SCAN+rVV10": -0.27, "optB88-vdW": -0.3, "RPBE": 0.08}, {"member": "Ti₅Si₃(0001)", "note": "It has no spin in r²SCAN+rVV10, which would make the slab a stronger magnet. Its energy includes rev-vdW-DF2's change with spin less the clean slab's, of -0.01 eV. It had the program's warning on its electronic state: unconfirmed state.", "rev-vdW-DF2": -1.47, "r²SCAN+rVV10": -1.63, "optB88-vdW": -1.49, "RPBE": -0.56}, {"member": "W(110)", "rev-vdW-DF2": -0.22, "r²SCAN+rVV10": -0.32, "optB88-vdW": -0.3, "RPBE": 0.12}, {"member": "ZrSi₂(021)", "rev-vdW-DF2": -0.21, "r²SCAN+rVV10": -0.25, "optB88-vdW": -0.28, "RPBE": 0.08}, {"member": "hexagonal MoSi₂(10-11)", "rev-vdW-DF2": -0.22, "r²SCAN+rVV10": -0.26, "optB88-vdW": -0.3, "RPBE": 0.08}, {"member": "tetragonal MoSi₂(110)", "rev-vdW-DF2": -0.28, "r²SCAN+rVV10": -0.38, "optB88-vdW": -0.35, "RPBE": 0.14}, {"member": "tetragonal MoSi₂(112)", "rev-vdW-DF2": -0.22, "r²SCAN+rVV10": -0.26, "optB88-vdW": -0.29, "RPBE": 0.08}, {"member": "tetragonal WSi₂(112)", "rev-vdW-DF2": -0.21, "r²SCAN+rVV10": -0.26, "optB88-vdW": -0.29, "RPBE": 0.08}, {"member": "δ-Ni₂Si(100)", "rev-vdW-DF2": -0.26, "r²SCAN+rVV10": -0.39, "optB88-vdW": -0.34, "RPBE": 0.12}], "agreement": {"margin": 0.05, "all methods but RPBE": {"on_each_member's_sign": {"agree": 34, "disagree": 0}, "on_each_pair's_order": {"agree": 154, "disagree": 0, "too_close_to_tell": 407}}, "all methods": {"on_each_member's_sign": {"agree": 1, "disagree": 32, "too_close_to_tell": 1}, "on_each_pair's_order": {"agree": 67, "disagree": 30, "too_close_to_tell": 464}}, "r²SCAN+rVV10 against rev-vdW-DF2": {"on_each_member's_sign": {"agree": 34, "disagree": 0}, "on_each_pair's_order": {"agree": 172, "disagree": 0, "too_close_to_tell": 389}, "mean_difference": -0.0862, "mean_absolute_difference_as_percent_of_the_mean_size": 31.5, "mean_absolute_difference_in_changes_between_members_as_percent_of_their_mean_size": 37.9}, "optB88-vdW against rev-vdW-DF2": {"on_each_member's_sign": {"agree": 34, "disagree": 0}, "on_each_pair's_order": {"agree": 154, "disagree": 0, "too_close_to_tell": 407}, "mean_difference": -0.0762, "mean_absolute_difference_as_percent_of_the_mean_size": 27.8, "mean_absolute_difference_in_changes_between_members_as_percent_of_their_mean_size": 8.2}, "RPBE against rev-vdW-DF2": {"on_each_member's_sign": {"agree": 1, "disagree": 32, "too_close_to_tell": 1}, "on_each_pair's_order": {"agree": 67, "disagree": 14, "too_close_to_tell": 480}, "mean_difference": 0.35, "mean_absolute_difference_as_percent_of_the_mean_size": 128.0, "mean_absolute_difference_in_changes_between_members_as_percent_of_their_mean_size": 74.4}}}]}